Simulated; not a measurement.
{"step": "Mo((CH3)3CN)2(N(CH3)2)2* → Mo((CH3)3CN)(N(CH3)2)2* + (CH3)3CN*", "face": "Mo₃Si(110)", "about": "Part of a network of reactions for the thermal atomic layer deposition of Mo3Si on itself. The slab was cut from the crystal at rev-vdW-DF2's lattice (a = 4.891 Å), and is 6.7 Å thick, with its lowest 44% of atoms held and Si outermost. In rev-vdW-DF2 it had the lowest surface energy of 15 endings of 5 low-index faces that aren't polar, each in its smallest cell, at chemical potentials midway between those of the film's equilibria with its two neighbouring solids. In rev-vdW-DF2's tests of this slab with Cl, CO and an adatom, a finer k-mesh than the energies' moved an energy of adsorption by up to 0.008 eV (0.5%), a wider cell (where the site was the same) by 0.005 eV (0.3%), and more held layers by 0.05 eV (3.1%), where the percentages are of those energies' mean size.", "method": "Plane-wave PAW DFT in our DFT code. rev-vdW-DF2 made the structures and vibrations, from starts that learned potentials proposed, and r²SCAN+rVV10, optB88-vdW and RPBE are single points on those structures. optB88-vdW is close kin to rev-vdW-DF2, so their agreement shows little, and RPBE has no dispersion, so it binds large fragments too weakly. A star marks what is adsorbed. Each fragment is alone in its cell on a clean face, where a film that grows is crowded and rough. Energies are electronic, with no zero-point energy unless they say so. The slab is Mo72Si36, with its lowest 48 atoms held, in a cell of 2.03 nm² by 27.5 Å, with a dipole correction. Its k-mesh is 2×2 shifted for structures and 2×2 shifted for energies, which are extrapolated from a Gaussian smearing of 0.2 eV. Each energy had a search for lower electronic states. rev-vdW-DF2's also tested for a magnet, and the other methods have spin only where it found one. Wavenumbers are with the slab held still, so by the reduced mass the stretch of a bond to one of its atoms is too low, by up to about half where that atom is much the lighter. Reactants and products are each at their lowest found, and apart, from runs that aren't among those timed here. For a metal complex that any cycle doses, a whole silane, H2, O2, O3 and N2O, that is only among the forms in which it lands from the gas. Free molecules and solids were relaxed in rev-vdW-DF2 too, in cells and meshes of their own, and each method has one cutoff for them and the slab. Atoms count as bonded within 1.22 times the sum of their covalent radii plus 0.1 Å, and hollows of different stacking aren't told apart.", "search": "The learned potential PET-MAD began 18 scans and 40 guesses with the bonds half made, and refined the lowest, which it also tried at 24 other places. Another learned potential climbed from 32 copies of the lowest tops. A second search began from a low pose of Mo((CH3)3CN)2(N(CH3)2)2* that DFT had relaxed, and DFT also tried pulling that apart. DFT tried 7 of the lowest paths, and a lower one may exist. Moves between sites and conformers are taken to be faster than the step. One calculator jumped between all these structures, which is the likely cause of any warning on its trajectory's energy.", "known_errors": ["Against 15 barriers of small molecules on Ru, Rh, Ir and NiAl, derived from measurements (three are those of functionals that match molecular beams, one of them RPBE), the mean absolute error was 0.41 eV (46% of the mean size) in rev-vdW-DF2, 0.50 (55%) in r²SCAN+rVV10, 0.35 (39%) in optB88-vdW and 0.16 (18%) in RPBE. On average rev-vdW-DF2 put the 7 from the gas 0.56 eV (77%) too low, the 5 splittings on the surface 0.29 eV (31%) too low and the 3 recombinations 0.28 eV (22%) too high. In rev-vdW-DF2, 29 differences between them of over 0.2 eV (0.87 on average) were 58% off, and 86% had the right sign. So rev-vdW-DF2 missed our pass mark (0.2 eV and 25%, with differences under 50% off and 85% right in sign). RPBE met it. Trends between faces are barely tested. No measured case had a halogen, a precursor or a large ligand, or was on Mo or a silicide.", "In all 26 whole reactions that were checked against tabulated enthalpies (of metal halides, carbonyls and RuO₄), all four methods put the way from the gaseous precursor to the film too far uphill, by a mean 1.6 to 1.9 eV a molecule (47% to 57% of the mean size). Their spread doesn't show this error, and how it's shared among the steps is unknown.", "A random 162 steps were searched again on PET-MAD alone, about three times as hard and from another seed. In rev-vdW-DF2 its top was over 0.1 eV lower (about 14% of a typical barrier) in 24, and that much higher in 11. Only 10 of the lower ones were converged saddles that lead to the products, and those were at most 0.5 eV lower.", "As a test of the program alone, VASP made r²SCAN+rVV10 single points on the same structures for 1099 steps of smaller fragments without spin. Its barriers differed from our DFT code's by a mean 0.004 eV (0.6% of their mean size), and by at most 0.03."], "outcome": "The top is a saddle that was converged on DFT's forces, with a negative curvature along its mode. DFT relaxations from its two sides gave the structures before and after it. Those could stop at 0.05 eV/Å, so either may be a shelf and no true minimum.", "top_above_the_reactants_eV": {"rev-vdW-DF2": 1.37, "r²SCAN+rVV10": 1.48, "optB88-vdW": 1.34, "RPBE": 1.41, "range": "0.14 eV, 10% of their mean size (0.14 eV without RPBE)"}, "top_above_the_free_molecule_eV": {"rev-vdW-DF2": -1.85, "r²SCAN+rVV10": -2.05, "optB88-vdW": -1.97, "RPBE": 1.87, "range": "3.92 eV, 203% of their mean size (0.20 eV without RPBE)", "signs": "differ, but only by RPBE's"}, "reaction_energy_eV": {"rev-vdW-DF2": -0.66, "r²SCAN+rVV10": -0.62, "optB88-vdW": -0.58, "RPBE": -1.24, "range": "0.66 eV, 85% of their mean size (0.08 eV without RPBE)", "signs": "agree"}, "rates": {"about": "By transition-state theory, at kT/h over the highest in free energy of the top and the two sides, with no tunnelling, diffusion or count of equivalent paths. Where two fragments meet, a constant is per site, and is to be multiplied by both coverages. The adsorbate's atoms vibrate harmonically on a rigid slab, with imaginary modes and those under 50 cm⁻¹ raised to that, which understates the entropy of what is loosely bound.", "°C": [200, 300, 400], "forward": {"rev-vdW-DF2_zero_point_change_to_the_top_eV": 0.03, "rev-vdW-DF2_prefactor_over_the_top_at_300_°C_per_s": "2.1e+12", "log10_rate_constant_per_s": {"rev-vdW-DF2": [-2.6, 0.0, 1.8], "r²SCAN+rVV10": [-3.8, -1.0, 1.0], "optB88-vdW": [-2.3, 0.2, 2.0], "RPBE": [-3.0, -0.4, 1.5], "range": [1.5, 1.2, 1.0], "range_without_RPBE": [1.5, 1.2, 1.0]}}, "backward": {"rev-vdW-DF2_zero_point_change_to_the_top_eV": 0.0, "rev-vdW-DF2_prefactor_over_the_top_at_300_°C_per_s": "2.2e+11", "log10_rate_constant_per_s": {"rev-vdW-DF2": [-10.3, -6.6, -3.9], "r²SCAN+rVV10": [-11.0, -7.2, -4.4], "optB88-vdW": [-9.1, -5.6, -3.1], "RPBE": [-16.9, -12.0, -8.6], "range": [7.8, 6.4, 5.5], "range_without_RPBE": [1.9, 1.6, 1.3]}}, "from_the_gas": {"about": "Of an ideal gas that is trapped at every collision, and then either leaves or takes this step, on 15 sites a nm².", "collisions_per_site_and_s_at_10_Pa": [4500.0, 4100.0, 3700.0], "log10_chance_per_collision": {"rev-vdW-DF2": [0.0, 0.0, 0.0], "r²SCAN+rVV10": [0.0, 0.0, 0.0], "optB88-vdW": [0.0, 0.0, 0.0], "RPBE": [-32.5, -28.9, -26.3], "range": [32.5, 28.9, 26.3], "range_without_RPBE": [0.0, 0.0, 0.0]}}}, "in_rev-vdW-DF2": {"apart": {"Mo((CH3)3CN)2(N(CH3)2)2*": "Mo to 2 Mo and 2 Si; N to 1 Mo; N to 1 Si (×2)", "Mo((CH3)3CN)(N(CH3)2)2*": "Mo to 3 Mo and 3 Si; N to 1 Si (×2)", "(CH3)3CN*": "N to 2 Mo and 1 Si"}, "along_the_path": {"before": {"eV_against_the_top_on_the_structures_mesh": -0.52, "parting_Mo1–N15_Å": 2.05, "bonded": "Mo to 2 Mo and 2 Si; N to 1 Si (×2); N to 1 Mo"}, "top": {"eV_against_the_top_on_the_structures_mesh": 0.0, "parting_Mo1–N15_Å": 2.79, "bonded": "Mo to 2 Mo and 2 Si; N to 1 Mo and 1 Si; N to 1 Si; N to 1 Mo"}, "after": {"eV_against_the_top_on_the_structures_mesh": -0.5, "parting_Mo1–N15_Å": 4.06, "bonded": "Mo to 2 Mo and 2 Si; N to 2 Mo and 1 Si; N to 1 Si; N to 1 Mo"}}, "at_the_top": {"bonds_to_the_slab_Å": {"Mo1–Mo(s)": [2.51, 3.19], "Mo1–Si(s)": [2.73, 3.04], "N15–Si(s)": [1.75], "N15–Mo(s)": [2.38], "N29–Si(s)": [1.79], "N43–Mo(s)": [2.23]}, "own_bonds_Å": {"C2–C6": 1.53, "C6–C7": 1.53, "C6–C11": 1.55, "C6–N15": 1.52, "C16–C20": 1.54, "C20–C21": 1.54, "C20–C25": 1.53, "Mo1–N29": 1.96, "C20–N29": 1.49, "Mo1–N34": 1.99, "C30–N34": 1.45, "N34–C35": 1.46, "Mo1–N43": 2.19, "C39–N43": 1.48, "N43–C44": 1.48}, "bader_charge_e": -1.84, "bader_charges_e": {"Mo1": 1.31, "C2": 0.04, "C6": 0.33, "C7": 0.01, "C11": -0.01, "N15": -1.51, "C16": 0.01, "C20": 0.35, "C21": 0.0, "C25": 0.03, "N29": -1.42, "C30": 0.35, "N34": -1.05, "C35": 0.31, "C39": 0.29, "N43": -1.08, "C44": 0.31}, "work_function_eV": {"clean": 4.7, "with_it": 3.82}, "d_band_centre_of_the_bonded_atoms_when_clean_eV": -0.28, "largest_move_of_a_slab_atom_Å": 0.24, "wavenumbers_cm-1": "85i 57 69 76 81 95 108 116 121 133 142 150 160 168 184 191 203 217 223 226 243 246 252 259 262 269 281 294 309 312 317 337 350 356 370 374 386 395 405 417 446 462 492 495 515 536 544 549 636 777 781 883 890 898 903 912 917 924 929 942 953 987 1001 1004 1010 1015 1023 1044 1059 1093 1096 1110 1117 1131 1145 1173 1176 1189 1193 1199 1214 1321 1334 1337 1338 1360 1363 1375 1377 1398 1400 1401 1405 1408 1413 1415 1421 1421 1424 1426 1428 1430 1434 1436 1438 1441 1450 1452 1458 1460 1464 2856 2879 2882 2892 2896 2897 2913 2924 2927 2929 2934 2935 2941 2959 2976 2984 2989 2994 2996 3007 3013 3014 3020 3023 3032 3038 3071 3077 3097 3123", "structure_Å": "Mo1 0.00 0.00 1.84; C2 2.78 -1.04 3.87; H3 3.49 -1.01 4.72; H4 2.18 -0.12 3.89; H5 2.13 -1.90 3.99; C6 3.55 -1.16 2.55; C7 4.20 -2.55 2.58; H8 4.78 -2.66 3.52; H9 4.89 -2.69 1.74; H10 3.43 -3.34 2.56; C11 4.68 -0.09 2.56; H12 4.87 0.32 1.55; H13 4.45 0.75 3.23; H14 5.62 -0.54 2.91; N15 2.54 -1.06 1.42; C16 -3.97 0.27 2.66; H17 -3.64 -0.77 2.72; H18 -4.75 0.45 3.42; H19 -4.42 0.43 1.67; C20 -2.79 1.24 2.89; C21 -3.30 2.68 2.72; H22 -4.24 2.81 3.28; H23 -3.51 2.92 1.67; H24 -2.59 3.42 3.12; C25 -2.32 1.06 4.34; H26 -1.36 1.56 4.52; H27 -2.21 0.00 4.58; H28 -3.07 1.48 5.02; N29 -1.73 0.91 1.89; C30 -0.23 -1.52 4.52; H31 0.34 -2.45 4.75; H32 -1.16 -1.57 5.11; H33 0.35 -0.66 4.87; N34 -0.53 -1.44 3.10; C35 -1.48 -2.49 2.75; H36 -2.31 -2.51 3.49; H37 -1.00 -3.49 2.78; H38 -1.90 -2.35 1.75; C39 2.30 2.15 2.40; H40 2.30 2.03 3.50; H41 3.00 1.44 1.95; H42 2.66 3.17 2.17; N43 0.93 1.99 1.86; C44 0.15 2.98 2.63; H45 0.65 3.96 2.59; H46 0.08 2.68 3.69; H47 -0.85 3.10 2.21; Mo(s) -0.18 -0.84 -0.52; Mo(s) 0.95 2.09 -0.37; Si(s) -1.76 1.19 0.12; Si(s) 2.45 0.02 0.04; Mo(s) 2.57 -2.50 -0.47"}}, "notes": ["Whatever has over nine atoms other than H is in a wider cell than the rest. Each energy is taken against its own cell's clean slab.", "In RPBE the reactant lies above the free molecule at this structure, so that method's rates here mean little."], "run_times": ["a search for a fragment's poses with the learned potential PET-MAD (155 atoms): 1,518 s on 16 vCPUs (AMD EPYC).", "a search for a step's saddles with the learned potential PET-MAD, 2 runs (155 atoms): 3,707 to 4,081 s each on 16 vCPUs (AMD EPYC, Intel Xeon).", "rev-vdW-DF2 search for a saddle and its ends in our DFT code, with the learned potential PET-MAD choosing the steps, 4 runs (155 atoms): 2,099 to 18,987 s each on 16 vCPUs (AMD EPYC, Intel Xeon).", "rev-vdW-DF2 relaxation of a slab in our DFT code (108 atoms): 55 s on 16 vCPUs (AMD EPYC).", "rev-vdW-DF2 single point on a slab in our DFT code, with a search for lower electronic states, 3 runs (108 to 155 atoms): 47 to 465 s each on 16 vCPUs (AMD EPYC).", "r²SCAN+rVV10 single point on a slab in our DFT code, with a search for lower electronic states, 2 runs (108 to 155 atoms): 133 to 739 s each on 16 vCPUs (AMD EPYC, Intel Xeon).", "optB88-vdW single point on a slab in our DFT code, with a search for lower electronic states, 2 runs (108 to 155 atoms): 56 to 131 s each on 16 vCPUs (AMD EPYC).", "RPBE single point on a slab in our DFT code, with a search for lower electronic states, 2 runs (108 to 155 atoms): 42 to 246 s each on 16 vCPUs (AMD EPYC, Intel Xeon).", "searches for saddles and their ends with a learned potential, and not DFT (155 atoms): 36 s on one shared H100.", "rev-vdW-DF2 force constants of an adsorbate by finite differences in our DFT code, 8 runs (155 atoms): 1,489 to 5,315 s each on 16 vCPUs (AMD EPYC, Intel Xeon)."]}